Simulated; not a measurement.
{"formula": "BaCuSb", "space_group": "I4_1md", "property": "electric field gradients and quadrupole couplings", "method": {"name": "r²SCAN+rVV10", "program": "dft", "known_error": "In our tests on 74 crystals, 83 quadrupole couplings of various elements lay typically 10% from the measured ones, and within 25% four times in five, though small ones can be far off."}, "notes": ["The gradients are for atoms at rest. Vzz is the tensor's principal value of largest size. A coupling is the size of eQVzz/h, for the isotope's tabulated quadrupole moment Q (Stone, IAEA, INDC(NDS)-0833, 2021).", "Spin–orbit coupling is left out, which can move the gradients at and beside Sb. In our tests it moved some heavy elements' by next to nothing, and Bi's in Bi₂Se₃ by over half."], "caution": "The crystal's structure or ground state is in some doubt; see the notes after the results.", "structure": {"cell": {"a": 4.653, "c": 15.781}, "sites": [["Ba", "4a", 0, 0, 0], ["Cu", "4a", 0, 0, 0.4142], ["Sb", "4a", 0, 0, 0.582]], "relaxed_in": "r²SCAN+rVV10", "starting_structure": "a calculated one from the Alexandria database"}, "values": {"sites": {"Ba": {"Vzz_1e21_V_per_m2": -5.71, "asymmetry": 0.57, "isotope": "137Ba", "quadrupole_coupling_size_MHz": 32.6, "highest_NQR_line_MHz": 17.1}, "Cu": {"Vzz_1e21_V_per_m2": 9.34, "asymmetry": 0.05, "Vzz_axis": "at right angles to c", "isotope": "63Cu", "quadrupole_coupling_size_MHz": 49.7, "highest_NQR_line_MHz": 24.8}, "Sb": {"Vzz_1e21_V_per_m2": -16.2, "asymmetry": 0.1, "isotope": "121Sb", "quadrupole_coupling_size_MHz": 212, "highest_NQR_line_MHz": 63.6}}}, "ground_state": {"method": "r²SCAN+rVV10", "program": "dft", "energy_above_hull_meV_per_atom": 40, "magnetic_order": "none"}, "notes_on_the_results": {"notes": ["Among the atoms of Cu, Vzz lies along 2 different directions.", "By Löwdin's projections, Cu's d orbitals hold 9.80 electrons, and dxy + dx²−y² − (dxz + dyz)/2 − dz² is −0.01, with z along the axis of Vzz. These counts move charge from anions to cations, so they compare only between sites with like neighbours, and to about 0.03 electron. A positive imbalance makes Vzz more positive, but uneven p orbitals, which aren't counted, often outweigh it.", "The remaining notes are on the crystal's structure and ground state.", "The crystal lies 40 meV per atom above another structure of this formula, one from the Materials Project in space group P6_3/mmc.", "In r²SCAN+rVV10, a gap as narrow as this crystal's is often half the real one, or less."]}, "run_times": {"this_property": ["r²SCAN+rVV10 single point with electric field gradients (6 atoms, 243 k-points): 22 s on 4 vCPUs (Intel Xeon).", "r²SCAN+rVV10 single point (6 atoms, 243 k-points): 27 s on 4 vCPUs (Intel Xeon).", "Together these used 3.3 vCPU-minutes."]}}